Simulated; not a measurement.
{"formula": "Sr3HfTi2O9", "space_group": "P-3m1", "property": "elastic stiffness", "method": {"name": "r²SCAN, from the stresses under strains of about 1% with the atoms relaxed, at 0 K", "program": "dft", "known_error": "In our tests of r²SCAN on semiconductors and insulators without moments, the bulk modulus was typically 6% from the measured one (167 crystals), and the shear modulus 4%, mostly too high (57)."}, "notes": ["The constants are the independent ones, in Voigt's notation, with x along a and y in the plane of a and b.", "The first three moduli are a polycrystal's, as Hill's means of Reuss's and Voigt's bounds, and they give the sound speeds and the Debye temperature. The hydrostatic bulk modulus is a single crystal's, in the limit of zero pressure. The minimum conductivity is Cahill's estimate of what vibrations alone would carry in the same solid fully disordered, at high temperature, and isn't the crystal's.", "An elastically stable crystal can still have unstable vibrations.", "The values leave out spin–orbit coupling.", "The remaining notes are on the crystal's structure and ground state.", "The gap in r²SCAN is typically 20 to 30% too narrow, by our tests."], "structure": {"cell": {"a": 5.619, "c": 6.899}, "sites": [["Sr", "1a", 0, 0, 0], ["Sr", "2d", "1/3", "2/3", 0.3245], ["Hf", "1b", 0, 0, 0.5], ["Ti", "2d", "1/3", "2/3", 0.8375], ["O", "3e", 0.5, 0, 0], ["O", "6i", 0.171, 0.829, 0.674]], "relaxed_in": "r²SCAN", "starting_structure": "a calculated one from the Alexandria database"}, "values": {"bulk_modulus_GPa": 182, "shear_modulus_GPa": 113, "young_modulus_GPa": 282, "poisson_ratio": 0.24, "elastically_stable": true, "elastic_constants_GPa": {"C11": 331, "C12": 107, "C13": 112, "C33": 316, "C44": 120, "C14": -8.6}, "density_g_per_cm3": 6.0, "hydrostatic_bulk_modulus_GPa": 182, "bulk_modulus_bounds_GPa": [182, 182], "shear_modulus_bounds_GPa": [113, 114], "universal_anisotropy_index": 0.04, "bulk_over_shear_modulus": 1.61, "young_moduli_along_x_y_z_GPa": [275, 275, 259], "linear_compressibilities_along_x_y_z_per_TPa": [1.8, 1.8, 1.89], "longitudinal_sound_speed_km_per_s": 7.46, "transverse_sound_speed_km_per_s": 4.35, "mean_sound_speed_km_per_s": 4.82, "debye_temperature_K": 617, "minimum_lattice_thermal_conductivity_W_per_m_K": 1.7}, "ground_state": {"method": "r²SCAN", "program": "dft", "energy_above_hull_meV_per_atom": 18, "magnetic_order": "none"}, "run_times": {"this_property": ["r²SCAN relaxation in a fixed cell for the elastic constants, 5 runs (15 atoms, 5×5×5 k-mesh): from 7 s (1 step) to 18 s (5 steps) on 16 vCPUs (AMD EPYC), summing to 64 s."]}}